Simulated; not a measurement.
{"formula": "TiMo5Si2", "space_group": "P-4m2", "property": "surface energy and work function", "of": {"face": "(0 0 1)", "terminations": ["Ti, with Mo2Si at 1.21 Å beneath it as cut", "Mo2Si, with Mo at 1.21 Å beneath it as cut"]}, "method": {"name": "r²SCAN on a slab", "program": "dft", "known_error": "In our r²SCAN tests, work functions were 0.2 eV too low on average and up to 0.7 (37 faces of 16 crystals), and five elements' mean surface energies within 21% of measurement; compounds' are untested."}, "notes": ["The surface stress is rough: in our test on one face of a metal, it went from 0.8 to 1.9 N/m with the mesh and the thickness.", "The cut breaks 20.7 Ti–Mo (2.42 to 3.00 Å), 16.6 Mo–Mo (2.99 Å), 16.6 Mo–Si (2.70 Å) and 8.3 Ti–Si (2.73 Å) bonds per nm², for the two new faces together.", "The slab's two sides differ, so its energy and stress are their means, and any pair of numbers is in the order of the terminations.", "The slab is bare and stoichiometric. A learned potential (PET-OMat) chose its cut and starting positions, from which r²SCAN relaxed it, with its middle held. A reconstruction may have been missed, and no other thickness was tried."], "structure": {"cell": {"a": 4.909, "c": 4.836}, "sites": [["Ti", "1a", 0, 0, 0], ["Mo", "1d", 0, 0, 0.5], ["Mo", "4k", 0.2506, 0.5, 0.2516], ["Si", "2g", 0, 0.5, 0.7542]], "relaxed_in": "r²SCAN", "starting_structure": "a guess, made by putting other elements into another crystal's structure, and relaxing or resizing it with learned potentials", "slab": {"atoms": 24, "thickness_A": 14.5, "surface_cell": {"a": 4.91, "b": 4.91, "gamma": 90.0}}}, "values": {"mean_surface_energy_J_per_m2": 2.72, "work_function_eV": [3.55, 4.59], "mean_tensile_surface_stress_averaged_over_directions_N_per_m": 2.7, "outer_atoms_move_out_from_slab_middle_A": [{"Ti": -0.07}, {"Mo": -0.16, "Si": -0.05}]}, "ground_state": {"method": "r²SCAN", "program": "dft", "energy_above_hull_meV_per_atom": 0, "magnetic_order": "none"}, "notes_on_the_results": {"notes": ["Another cut of this face gives 2.76 J/m²."]}, "run_times": {"this_property": ["The learned potential PET-OMat, first guess at the structure, which DFT may not use (8 atoms): 9 s on 4 vCPUs (AMD EPYC).", "The learned potential PET-OMat, screening and relaxations of candidate slabs, 3 runs (at most 112 atoms): from 45 s (1 face) to 3.6 min (12 faces) on 16 vCPUs, summing to 5.2 min.", "r²SCAN relaxation in a fixed cell, 6 runs (cell with vacuum): from 28 s (24 atoms, 64 k-points, 5 steps) to 80 s (48 atoms, 36 k-points, 6 steps) on 16 vCPUs, summing to 4.9 min.", "r²SCAN single point, 8 runs: from 14 s (16 atoms, 896 k-points) to 2.2 min (48 atoms, 64 k-points, cell with vacuum) on 16 vCPUs, summing to 7.0 min.", "r²SCAN single point, 3 runs (8 atoms): from 42 s (1,694 k-points) to 73 s (1,848 k-points) on 4 vCPUs, summing to 3.0 min.", "Together these used 4.8 vCPU-hours.", "These runs were for 6 cuts of its faces together."]}}